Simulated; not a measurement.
{"material": "amorphous Al₀.₈Si₀.₂O₀.₉₇N₀.₄₂ on 4H-SiC", "family": "amorphous insulators on GaN and silicon carbide", "design": {"channel": "4H-SiC", "host": "Al", "guest": "Si", "share": 0.2, "nitrogen": 0.3}, "what": "one cell of amorphous Al₀.₈Si₀.₂O₀.₉₇N₀.₄₂", "formula": "Al42N22O52Si11", "method": "Quenched from the melt with the learned potential PET-MAD, which also gave the vibrations, and relaxed with its cell in r²SCAN (our DFT code). The gap with vibrations is from one snapshot, so its difference from the gap at rest is noisy. A gap is at Γ. It passes over one filled level for every 20 anions, and up to as many empty ones that are spread over fewer than ten atoms. Our DFT code is version 0.2.0, and VASP is version 6.6.1, in our patched build r10. PET-MAD gives forces in two ways, as the gradient of its energy and by a quicker direct prediction, which needn't agree with it. This cell was quenched with the gradient, and the glasses in the method's own check against measurements with the direct forces. The optical permittivity is from r²SCAN in VASP.", "check_against_measurements": {"summary": "Barriers for holes were compared with 18 photoemission values from three groups, mostly of simple oxides on GaN. A change of insulator within one group's values was 0.63 eV off, against 1.03 eV for predicting no change, but among the metal oxides alone it was hardly better than predicting no change. Barriers for electrons failed the same check (1.6 eV off, no better than no change), and oxynitrides, the interface's own dipole and the other properties are unchecked.", "properties": {"barrier for holes": {"bar": "missed, with an error in a change of 0.63 eV, where 0.5 was allowed and predicting no change gives 1.03", "least_change_taken_as_resolved": "0.65 eV"}}, "failed": {"barrier for electrons": "an error in a change of 1.63 eV, against a bar of 0.50 and 1.60 for predicting no change"}}, "known_limit": "Against 12 measured cases on GaN and SiC, ten of this method's conduction edges were within about 0.8 eV, as often high as low. MgO's was about 3 eV too low, and that of an oxide of Al and Ti 1.5 eV too high. So a change in the barrier for electrons between insulators was no better than predicting none.", "caveats": ["By our own rule, a cell is partly crystallised if its cations' strongest Bragg peak is over half a perfect crystal's. Glassy ones have 0.15 to 0.4 of it, and some lie between.", "The hybrid's gaps of these glasses can miss those of real films by about 2 eV either way. Silica's is 9.9 eV against a measured 8.9 (Afanas'ev and Stesmans, 2000), and MgO's barriers on GaN are 2.3 eV for holes and 0.1 for electrons, against a measured 1.2 and 2.8 (Supardan and colleagues, 2019)."], "quench_ps": 13.8, "partly_crystallised": false, "density_g_cm3": 2.918, "optical_permittivity_zz": 3.065, "gap_ev": {"r2scan": 3.736, "hse06": 4.617, "dielectric_dependent_pbe0": 6.027, "dielectric_dependent_pbe0_with_vibrations": 5.727}, "cations": {"Al": {"anions_around": 4.262, "median_bond_angstrom": 1.847}, "Si": {"anions_around": 4.0, "median_bond_angstrom": 1.668}}, "largest_force_left_ev_angstrom": 0.018, "structure_from_learned_potential": {"lattice_angstrom": [[11.37, 0.0, 0.0], [0.0, 11.37, 0.0], [0.0, 0.0, 11.37]], "sites_fractional": [["Al", 0.1115, 0.0702, 0.375], ["Si", 0.167, 0.6493, 0.8888], ["Al", 0.9189, 0.4605, 0.5329], ["O", 0.0044, 0.8615, 0.7284], ["O", 0.5546, 0.5378, 0.4132], ["O", 0.8291, 0.0931, 0.7197], ["Al", 0.6969, 0.5274, 0.6359], ["O", 0.6209, 0.6658, 0.6665], ["N", 0.0192, 0.4114, 0.4068], ["O", 0.1283, 0.7671, 0.3321], ["Al", 0.9557, 0.2997, 0.2893], ["Al", 0.4848, 0.6275, 0.3099], ["O", 0.8048, 0.7787, 0.5986], ["N", 0.2076, 0.5601, 0.7794], ["Al", 0.6112, 0.1135, 0.3857], ["Al", 0.5799, 0.1973, 0.901], ["Al", 0.9025, 0.5637, 0.8304], ["O", 0.4379, 0.5966, 0.8657], ["Si", 0.6834, 0.0683, 0.6776], ["O", 0.6547, 0.7725, 0.8887], ["Si", 0.3589, 0.5457, 0.7624], ["Al", 0.0817, 0.502, 0.2757], ["N", 0.3118, 0.1923, 0.7156], ["Al", 0.9244, 0.2232, 0.7017], ["N", 0.0708, 0.1434, 0.0658], ["N", 0.5376, 0.775, 0.301], ["O", 0.2022, 0.7889, 0.8651], ["O", 0.6309, 0.9547, 0.3964], ["Si", 0.1257, 0.5108, 0.6597], ["N", 0.6567, 0.8764, 0.1249], ["N", 0.8293, 0.3503, 0.2107], ["Al", 0.9154, 0.4412, 0.1135], ["N", 0.9691, 0.5859, 0.1811], ["Si", 0.0682, 0.1742, 0.9208], ["O", 0.8653, 0.4672, 0.9616], ["Al", 0.2569, 0.8105, 0.0329], ["O", 0.4347, 0.8243, 0.9941], ["N", 0.4643, 0.5937, 0.1489], ["O", 0.4338, 0.0231, 0.5983], ["O", 0.3243, 0.7862, 0.1722], ["O", 0.6804, 0.1343, 0.5424], ["Al", 0.3499, 0.0481, 0.2639], ["Al", 0.5043, 0.7363, 0.8881], ["O", 0.8064, 0.7634, 0.3241], ["O", 0.0519, 0.1748, 0.6175], ["Al", 0.7023, 0.4871, 0.3605], ["Al", 0.0748, 0.2728, 0.4916], ["Al", 0.4189, 0.9914, 0.986], ["N", 0.6559, 0.3271, 0.3954], ["Al", 0.4192, 0.3047, 0.1079], ["Al", 0.3263, 0.9223, 0.5519], ["Al", 0.9222, 0.9842, 0.8019], ["O", 0.6398, 0.5193, 0.9874], ["O", 0.0723, 0.9519, 0.4653], ["Si", 0.29, 0.6479, 0.5216], ["O", 0.4584, 0.8, 0.7581], ["O", 0.3456, 0.6636, 0.3914], ["O", 0.453, 0.1315, 0.3676], ["Al", 0.6798, 0.8505, 0.284], ["O", 0.1879, 0.2641, 0.9269], ["O", 0.2058, 0.184, 0.442], ["Al", 0.682, 0.2849, 0.2297], ["Al", 0.3405, 0.2431, 0.3721], ["O", 0.9902, 0.7318, 0.5096], ["O", 0.369, 0.4025, 0.7535], ["O", 0.238, 0.6432, 0.0134], ["Al", 0.5253, 0.3983, 0.4739], ["Al", 0.9403, 0.7316, 0.6677], ["N", 0.3892, 0.6103, 0.628], ["Al", 0.0026, 0.71, 0.0719], ["Al", 0.7187, 0.2897, 0.5409], ["N", 0.8631, 0.3242, 0.5968], ["O", 0.8505, 0.7434, 0.0705], ["O", 0.0611, 0.366, 0.1723], ["O", 0.0958, 0.8366, 0.0763], ["Si", 0.4886, 0.7219, 0.6476], ["O", 0.4507, 0.9852, 0.157], ["Al", 0.6098, 0.0325, 0.1337], ["O", 0.3904, 0.0199, 0.8389], ["Al", 0.8337, 0.7093, 0.467], ["Al", 0.1316, 0.9995, 0.1002], ["N", 0.3132, 0.216, 0.2047], ["Si", 0.7263, 0.435, 0.9133], ["Si", 0.5884, 0.5076, 0.1255], ["O", 0.6931, 0.3001, 0.9129], ["O", 0.4619, 0.808, 0.5401], ["Al", 0.7187, 0.7861, 0.738], ["O", 0.756, 0.4939, 0.7821], ["Al", 0.2781, 0.7931, 0.3144], ["Al", 0.8202, 0.6581, 0.2], ["O", 0.6139, 0.4003, 0.6073], ["Al", 0.3096, 0.5456, 0.1221], ["N", 0.9837, 0.5524, 0.6779], ["Al", 0.4951, 0.8813, 0.4095], ["O", 0.2221, 0.7813, 0.5419], ["O", 0.8383, 0.9341, 0.9141], ["N", 0.3409, 0.9266, 0.3862], ["O", 0.5658, 0.0706, 0.9904], ["Al", 0.4867, 0.8098, 0.1492], ["O", 0.2641, 0.9692, 0.0221], ["O", 0.1578, 0.3719, 0.629], ["Al", 0.7505, 0.8407, 0.9966], ["O", 0.2189, 0.9662, 0.6606], ["O", 0.1808, 0.0169, 0.2473], ["O", 0.6753, 0.9298, 0.6952], ["N", 0.7902, 0.553, 0.4912], ["Al", 0.1447, 0.9063, 0.7826], ["O", 0.1766, 0.5668, 0.5366], ["O", 0.4399, 0.2571, 0.9508], ["N", 0.6949, 0.5647, 0.2183], ["Al", 0.1824, 0.273, 0.1069], ["O", 0.9988, 0.1774, 0.3715], ["O", 0.2977, 0.3997, 0.0664], ["Al", 0.313, 0.3247, 0.6202], ["O", 0.2203, 0.5444, 0.2437], ["Si", 0.0953, 0.8142, 0.4591], ["O", 0.9708, 0.2509, 0.8473], ["N", 0.0795, 0.0516, 0.8273], ["Al", 0.1705, 0.1109, 0.694], ["O", 0.0284, 0.6353, 0.9246], ["N", 0.6711, 0.1282, 0.2381], ["Si", 0.433, 0.0894, 0.7227], ["Al", 0.3225, 0.2838, 0.8547], ["N", 0.5735, 0.1445, 0.7489], ["O", 0.8471, 0.7039, 0.7935], ["N", 0.3782, 0.3513, 0.4816], ["N", 0.5594, 0.3634, 0.1541]]}, "structure_after_r2scan": {"lattice_angstrom": [[11.324, 0.016, -0.05], [0.016, 11.508, 0.036], [-0.05, 0.036, 11.277]], "sites_fractional": [["Al", 0.1114, 0.0703, 0.3745], ["Si", 0.1676, 0.6506, 0.8894], ["Al", 0.917, 0.4584, 0.5325], ["O", 0.0046, 0.8618, 0.7291], ["O", 0.5496, 0.5413, 0.4135], ["O", 0.8299, 0.0925, 0.7184], ["Al", 0.6937, 0.529, 0.6358], ["O", 0.6199, 0.6671, 0.6675], ["N", 0.0171, 0.4073, 0.4058], ["O", 0.1262, 0.7712, 0.3316], ["Al", 0.9553, 0.2962, 0.2844], ["Al", 0.4782, 0.6287, 0.3073], ["O", 0.8028, 0.7797, 0.5979], ["N", 0.2078, 0.5613, 0.7805], ["Al", 0.611, 0.1061, 0.388], ["Al", 0.5818, 0.1987, 0.9016], ["Al", 0.9023, 0.5649, 0.8293], ["O", 0.4389, 0.5973, 0.8672], ["Si", 0.6836, 0.0684, 0.6776], ["O", 0.6549, 0.7731, 0.8901], ["Si", 0.3591, 0.5458, 0.7637], ["Al", 0.0826, 0.4966, 0.2753], ["N", 0.3129, 0.1941, 0.7141], ["Al", 0.9235, 0.2229, 0.7014], ["N", 0.0726, 0.1408, 0.0665], ["N", 0.5393, 0.7726, 0.3002], ["O", 0.203, 0.7889, 0.8654], ["O", 0.6319, 0.9501, 0.3977], ["Si", 0.1251, 0.5121, 0.66], ["N", 0.6587, 0.8805, 0.1266], ["N", 0.8317, 0.3397, 0.1976], ["Al", 0.9161, 0.4389, 0.1109], ["N", 0.9702, 0.5821, 0.18], ["Si", 0.0676, 0.1717, 0.921], ["O", 0.8668, 0.4675, 0.9591], ["Al", 0.258, 0.8104, 0.0332], ["O", 0.4365, 0.8267, 0.9949], ["N", 0.4626, 0.5862, 0.1495], ["O", 0.4351, 0.0236, 0.599], ["O", 0.327, 0.7885, 0.1735], ["O", 0.6792, 0.1353, 0.5407], ["Al", 0.3507, 0.0492, 0.2652], ["Al", 0.5047, 0.7357, 0.8912], ["O", 0.8074, 0.7591, 0.3228], ["O", 0.0526, 0.1779, 0.6179], ["Al", 0.6973, 0.4935, 0.3644], ["Al", 0.0739, 0.2712, 0.4893], ["Al", 0.4202, 0.9924, 0.9858], ["N", 0.6584, 0.3358, 0.3945], ["Al", 0.4195, 0.303, 0.1072], ["Al", 0.3279, 0.9238, 0.5531], ["Al", 0.9224, 0.984, 0.8014], ["O", 0.6392, 0.5163, 0.9869], ["O", 0.0706, 0.953, 0.4645], ["Si", 0.2873, 0.6511, 0.5219], ["O", 0.4556, 0.7985, 0.7604], ["O", 0.342, 0.6686, 0.391], ["O", 0.4536, 0.1309, 0.3703], ["Al", 0.6819, 0.8476, 0.2848], ["O", 0.1871, 0.2616, 0.925], ["O", 0.2062, 0.1834, 0.4412], ["Al", 0.6842, 0.2849, 0.2318], ["Al", 0.3416, 0.2421, 0.3716], ["O", 0.9898, 0.7344, 0.5109], ["O", 0.3686, 0.404, 0.754], ["O", 0.2394, 0.6436, 0.0152], ["Al", 0.5237, 0.401, 0.4716], ["Al", 0.9394, 0.7339, 0.669], ["N", 0.3882, 0.6112, 0.6283], ["Al", 0.0039, 0.7085, 0.073], ["Al", 0.7157, 0.2915, 0.5413], ["N", 0.8605, 0.3248, 0.5981], ["O", 0.851, 0.7423, 0.0714], ["O", 0.0637, 0.3641, 0.1715], ["O", 0.0965, 0.8352, 0.0769], ["Si", 0.4865, 0.7216, 0.6498], ["O", 0.4528, 0.9869, 0.1583], ["Al", 0.6141, 0.0355, 0.1352], ["O", 0.3912, 0.0214, 0.8383], ["Al", 0.8337, 0.7087, 0.468], ["Al", 0.1321, 0.9975, 0.1], ["N", 0.3142, 0.2139, 0.2042], ["Si", 0.7268, 0.4351, 0.9119], ["Si", 0.5875, 0.5031, 0.1261], ["O", 0.6941, 0.3017, 0.9091], ["O", 0.4609, 0.8089, 0.5424], ["Al", 0.7179, 0.7874, 0.7383], ["O", 0.7545, 0.4966, 0.7811], ["Al", 0.2756, 0.7979, 0.3139], ["Al", 0.8216, 0.6538, 0.1992], ["O", 0.6114, 0.4025, 0.6076], ["Al", 0.3088, 0.54, 0.1215], ["N", 0.9826, 0.5528, 0.6778], ["Al", 0.4963, 0.8768, 0.4098], ["O", 0.2206, 0.7834, 0.5435], ["O", 0.8386, 0.9337, 0.914], ["N", 0.3427, 0.9269, 0.3866], ["O", 0.5671, 0.0727, 0.9913], ["Al", 0.4879, 0.8207, 0.1509], ["O", 0.2648, 0.9677, 0.0217], ["O", 0.1582, 0.3753, 0.6296], ["Al", 0.7517, 0.8413, 0.9979], ["O", 0.2196, 0.968, 0.6603], ["O", 0.1823, 0.0158, 0.2482], ["O", 0.6754, 0.9313, 0.6959], ["N", 0.7889, 0.5551, 0.4932], ["Al", 0.1456, 0.9072, 0.7828], ["O", 0.1747, 0.5697, 0.5361], ["O", 0.4408, 0.2566, 0.9496], ["N", 0.6979, 0.5595, 0.2166], ["Al", 0.1824, 0.2698, 0.1059], ["O", 0.9987, 0.1763, 0.3696], ["O", 0.2967, 0.3968, 0.0641], ["Al", 0.3125, 0.3268, 0.6188], ["O", 0.2218, 0.5392, 0.2454], ["Si", 0.0938, 0.8168, 0.4599], ["O", 0.9685, 0.2476, 0.8486], ["N", 0.0798, 0.0506, 0.8269], ["Al", 0.1713, 0.1113, 0.6941], ["O", 0.0289, 0.6361, 0.9249], ["N", 0.6726, 0.1293, 0.243], ["Si", 0.434, 0.0915, 0.7224], ["Al", 0.322, 0.2849, 0.8542], ["N", 0.5749, 0.1453, 0.7485], ["O", 0.8468, 0.7042, 0.7941], ["N", 0.3769, 0.3522, 0.4786], ["N", 0.5598, 0.3605, 0.1536]]}, "run_times": ["r²SCAN and HSE06 on the channel's crystal in our DFT code (8 atoms): 8 s on 16 vCPUs (Intel Xeon).", "melt and quench of the insulator on the channel with PET-MAD, 10 runs (298 atoms): 850 to 2,720 s each on 16 vCPUs (AMD EPYC, Intel Xeon).", "r²SCAN relaxation of the stack in our DFT code, 10 runs (394 atoms): 168 to 288 s each on 16 vCPUs (Intel Xeon).", "melt, quench and vibrations of the glass with PET-MAD, on its energy's gradient, 6 runs (127 atoms): 3,241 to 4,919 s each on 4 vCPUs (AMD EPYC, Intel Xeon).", "r²SCAN relaxation of the glass in our DFT code, 6 runs (127 atoms): 77 to 167 s each on 16 vCPUs (AMD EPYC).", "levels of the glass in our DFT code, once with HSE06 and twice with dielectric-dependent PBE0, 6 runs (127 atoms): 122 to 222 s each on 16 vCPUs (AMD EPYC, Intel Xeon)."]}